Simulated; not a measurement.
{"formula": "MoTeSe", "space_group": "R3m", "property": "dielectric response", "method": {"name": "r²SCAN perturbation theory for the field, and r²SCAN+rVV10 finite displacements for the vibrations, at 0 K", "program": "dft", "known_error": "In our tests against measurements, in r²SCAN, electronic permittivities over 5, in transition metals' compounds, were typically 16% too high (12 crystals), and static ones under 20 in those compounds were 13% off (10, mostly measured at room temperature)."}, "notes": ["In our tests on crystals that have gaps under 1.5 eV and no Pb or Bi, the electronic permittivity was up to 40% off.", "The indices and the reflectance, at normal incidence, hold well below the gap and above the vibrations, and the polarisability is by Clausius and Mossotti's relation. A single permittivity is a mean over directions, and the single index and the reflectance follow from the mean electronic permittivity. The principal indices are listed lowest first, and the birefringence is their spread.", "Tensors have x along a and y in the plane of a and b, and a Born tensor is that of the atom at its site's listed position, with a row for each direction of the field.", "The listed frequencies are harmonic, at Γ and transverse, with each degenerate set given once. Stability away from Γ wasn't calculated.", "The static permittivity is for a cell that keeps its shape, so it leaves out any part from a piezoelectric strain.", "The values leave out spin–orbit coupling.", "The remaining notes are on the crystal's structure and ground state.", "Without spin–orbit coupling, a narrow gap in r²SCAN+rVV10 of a compound of Sb, Te, Hg or Tl can be too wide as well as too narrow."], "caution": "Some of these results are doubtful; see the notes after them.", "structure": {"cell": {"a": 3.426, "c": 20.349}, "sites": [["Mo", "3a", 0, 0, 0], ["Te", "3a", 0, 0, 0.4245], ["Se", "3a", 0, 0, 0.2547]], "relaxed_in": "r²SCAN+rVV10", "starting_structure": "a calculated one from the Open Quantum Materials Database"}, "values": {"static_permittivity": 15.4, "electronic_permittivity": 14.6, "ionic_permittivity": 0.83, "refractive_index": 3.82, "principal_refractive_indices": [2.8, 4.242, 4.242], "birefringence": 1.442, "reflectance_below_the_gap": 0.343, "electronic_polarisability_Å3_per_formula_unit": 13.5, "static_permittivity_tensor": [[19.2, 0, 0], [0, 19.2, 0], [0, 0, 7.99]], "electronic_permittivity_tensor": [[18.0, 0, 0], [0, 18.0, 0], [0, 0, 7.84]], "born_charges_e": [{"site": "Mo", "mean": -1.96, "tensor": [[-2.4, 0, 0], [0, -2.4, 0], [0, 0, -1.06]]}, {"site": "Te", "mean": 1.36, "tensor": [[1.66, 0, 0], [0, 1.66, 0], [0, 0, 0.78]]}, {"site": "Se", "mean": 0.59, "tensor": [[0.74, 0, 0], [0, 0.74, 0], [0, 0, 0.29]]}], "infrared_active_frequencies_cm-1": [140, 205, 262, 322], "permittivity_that_each_adds": [0.24, 0.02, 0.54, 0.03], "other_optical_frequencies_cm-1": [], "highest_polar_longitudinal_frequency_cm-1": 325}, "ground_state": {"method": "r²SCAN+rVV10", "program": "dft", "energy_above_hull_meV_per_atom": 25, "magnetic_order": "none"}, "notes_on_the_results": {"notes": ["The least direct gap is only 1.37 eV in r²SCAN+rVV10, whose gaps are usually too narrow, so the electronic permittivity and the figures that grow with it may be too large. In our tests r²SCAN's ε∞ was 7% above measurement in GaAs, but 29% in Cu₂O, whose band edge has d states.", "Of the 0.83 that the ions add to the mean permittivity, 0.54 comes from the vibration at 262 cm⁻¹ (kinetic energy 64% Mo and 29% Se) and 0.24 from that at 140 cm⁻¹ (50% Te and 45% Se). The polar vibrations' mean frequency, weighted by what each adds and taken over inverse squares, is 200 cm⁻¹.", "The lowest optical vibration's kinetic energy is 50% Te and 45% Se, and the highest one's 63% Mo and 32% Se."]}, "run_times": {"this_property": ["r²SCAN+rVV10 finite-difference Γ-point phonons with their ground state (3 atoms, 432 k-points): 23 s on 16 vCPUs (Intel Xeon).", "r²SCAN DFPT permittivity and Born charges with their ground state (3 atoms, 432 k-points, further k-points of its own for the field's response): 22 s on 4 vCPUs (AMD EPYC).", "Together these used 7.6 vCPU-minutes."]}}